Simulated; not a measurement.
{"formula": "Bi2PdZrO6", "space_group": "C2", "property": "point defect", "of": {"defect": "Zr on Pd's site"}, "method": {"name": "HSE06 supercell at one k-point, with the atoms held where r²SCAN left them after a search in PBEsol, and corrected for its size", "program": "VASP 6.6.1, with our DFT code for the band gap and the permittivities, and pydefect 0.10.1 for the correction"}, "notes": ["Charges from +2 to 0 were calculated, in a supercell of 60 atoms whose images lie 10.0 Å apart. There, at one mean-value k-point, away from Γ, VASP relaxed twelve defect structures with PBEsol, and then, with r²SCAN, the best at each charge that the defect held. A relaxation stops, often at its first step in the second functional, once it is predicted to gain under 4 meV more in the first or 8 meV in the second, and that gain is counted. One that runs out of steps may have up to 50 meV left. The size correction (after Kumagai and Oba) uses a static permittivity of 28 to 106 by axis.", "Where Zr has a partly filled d or f shell, its levels are less sure, since its structures and spins come from semilocal functionals, and a hybrid too can misplace such a shell.", "Each charge's spin was chosen at a k-point that splits degenerate levels, and in PBEsol unless another came close there, so a higher one may be the true one. Only the nearest neighbours are listed, so longer bonds may be left out.", "In such a compound of Bi and Pd, HSE06's gap may be too wide as well as too narrow, and the levels' depths err with it.", "The remaining notes are on the crystal's structure and ground state.", "In our tests on compounds of Rh, Ir, Pd, Pt or Au with oxygen or a halogen, the gap in r²SCAN was typically 30 to 50% narrower than HSE06's, which may itself be too wide."], "caution": "Some of these results are doubtful; see the notes after them.", "values": {"host_band_gap_eV": 2.62, "stable_charges": [2, 1, 0], "further_charges_may_be_stable": true, "transition_levels": [{"charges": "+2/+1", "above_valence_band_eV": 1.61, "below_conduction_band_eV": 1.0}, {"charges": "+1/0", "above_valence_band_eV": null, "below_conduction_band_eV": null}]}, "structure": {"cell": {"a": 10.788, "b": 5.558, "c": 5.013, "beta": 109.64}, "sites": [["Bi", "4c", 0.2418, 0, 0.7317], ["Pd", "2a", 0, 0.9525, 0], ["Zr", "2b", 0, 0.4407, 0.5], ["O", "4c", 0.0864, 0.6979, 0.3004], ["O", "4c", 0.0894, 0.1953, 0.3003], ["O", "4c", 0.181, 0.3901, 0.813]], "relaxed_in": "r²SCAN", "starting_structure": "a calculated one from the Alexandria database"}, "ground_state": {"method": "r²SCAN", "program": "our DFT code", "energy_above_hull_meV_per_atom": 109, "magnetic_order": "none"}, "notes_on_the_results": {"notes": ["VASP then ran HSE06 on three of the defect's structures and on the perfect cell, with the atoms held. Those are the states that were stable in r²SCAN or might become so, with any other spin that lay lowest in PBEsol but that neither of the two could hold, and the hybrid hasn't tested any other charge. The valence-band top is the perfect cell's highest level, moved by r²SCAN's step from its k-point to the true top, and the gap of 2.6 eV is HSE06's by our DFT code. These values leave out spin–orbit coupling, which narrows the ground state's gap by 0.09 eV.", "As the Fermi level rises through the gap, the defect's charge goes from +2 to +1, then 0. (+2/+1) lies 1.61 eV above the valence-band top and 1.00 eV below the conduction-band bottom. (+1/0) isn't settled: at a charge of 0, a further electron may well be held like the one before it, but this method can't show by how much. It isn't known whether the defect can turn negative.", "Counting from the valence-band top, the study from r²SCAN's energies, in the same gap, has (+2/+1) at 1.76 eV; (+1/0) not settled. That study's energy at a charge of +1 isn't plain r²SCAN's, whose self-interaction tends to spread a carrier. The trapped electron's energy is taken from its orbital, as calculated in the same structure without that carrier.", "At a charge of +2, it has 6 O at 1.93 to 2.36 Å, where Pd had 4 O at 2.01 to 2.05 Å, and lies 0.7 Å off the site, and one O atom has moved 0.7 Å towards the defect's site. At a charge of +1, with one unpaired electron and 75% of the atoms' spin on one Pd, it has 5 O at 1.93 to 2.18 Å, where Pd had 4 O at 2.01 to 2.05 Å, and lies 0.6 Å off the site, and 3 O atoms have moved 0.7 to 0.8 Å off their sites.", "With self-interaction taken out, the study in r²SCAN traps an electron 0.85 eV from the conduction-band bottom, at a charge of +1. Methods can differ by half an eV or more on such a carrier, even on one structure.", "These further numbers aren't settled. By HSE06's own states, at +2, +1 and 0, (+1/0) lies 0.73 eV inside the conduction band."], "on_the_method": {"known_error": "This sort of defect wasn't checked systematically, but donors' levels deeper than 0.1 eV were 0.3 eV from measured ones on average, and anion vacancies' 0.5 eV."}}, "run_times": {"this_property": ["Our DFT code, r²SCAN single point (10 atoms, 72 k-points): 8 s on 4 vCPUs (Intel Xeon).", "Our DFT code, HSE06 single point with band energies (10 atoms, 135 k-points, bands at 6 k-points): 1.9 min on 16 vCPUs (AMD EPYC).", "Our DFT code, r²SCAN single point with band energies (10 atoms, 135 k-points, bands at 4 k-points): 17 s on 4 vCPUs (Intel Xeon).", "Our DFT code, r²SCAN DFPT Γ-point phonons, permittivity and Born charges with their ground state (10 atoms, 120 k-points, further k-points of its own for the field's response): 79 s on 16 vCPUs (AMD EPYC).", "Our DFT code, r²SCAN DFPT Γ-point phonons with their ground state (10 atoms, 480 k-points): 2.1 min on 16 vCPUs (Intel Xeon).", "pydefect, finite-size charge corrections, 21 runs: 2 to 5 s each on 4 vCPUs (AMD EPYC), summing to 65 s.", "Its runs, timed or not, include those on the perfect crystal, and the semilocal search for the defect's structures."]}}